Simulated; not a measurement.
{"formula": "NaLi2CuBr4", "space_group": "I-42m", "property": "doping limits", "method": {"name": "r²SCAN+rVV10 supercells of the charged native defects, at one k-point, corrected for their size, and set against HSE06's band edges", "program": "VASP 6.6.1, with our DFT code for the band edges and the permittivity, and pydefect 0.10.1 for the correction", "known_error": "Where two crystals' limits differed by 0.75 eV or more, the one with the lower value had reached the higher measured carrier density in 26 of 26 p-type pairs, mostly against three oxides, and 36 of 47 n-type ones, and in wide gaps the limits can be too hopeful by 0.7 eV or more."}, "notes": ["A limit is the Fermi level at which the first of these native defects costs nothing, and says nothing of whether a dopant dissolves or is shallow. The growth may be as rich in Br as the element is at 0 K, and isn't limited by the hot gas.", "The remaining notes are on the crystal's structure and ground state.", "r²SCAN binds monovalent Cu in halides too weakly against divalent Cu and the metal, by 0.3 to 0.5 eV for each Cu atom in our tests against measurement. So it makes the real CuCl, CuBr and CuI unstable, and halides with less Cu too stable.", "r²SCAN+rVV10 puts Cu's and Ag's filled d levels too high, so such a compound's gap is typically 1 to 2 eV too narrow, and can close."], "caution": "Some of these results are doubtful; see the notes after them.", "values": {"host_band_gap_eV": 4.03, "p_type_limit_above_valence_band_eV": -0.05, "n_type_limit_below_conduction_band_eV": 2.64, "growth_for_these_limits": "the only one that competing phases leave", "are_only_lower_bounds": true}, "structure": {"cell": {"a": 6.039, "c": 11.353}, "sites": [["Na", "2a", 0, 0, 0], ["Li", "4d", 0, 0.5, 0.25], ["Cu", "2b", 0, 0, 0.5], ["Br", "8i", 0.2263, 0.2263, 0.3675]], "relaxed_in": "r²SCAN+rVV10", "starting_structure": "a calculated one from the Alexandria database"}, "ground_state": {"method": "r²SCAN+rVV10", "program": "our DFT code", "energy_above_hull_meV_per_atom": 66, "magnetic_order": "none"}, "notes_on_the_results": {"notes": ["The limits are from vacancies of Na, Li, Cu and Br; interstitial Na, Li, Cu and Br; the antisites Br on Na, Br on Li, Br on Cu, Na on Br, Li on Br and Cu on Br. Net charges are in brackets, with any spin. With its electrons paired, each is taken at its usual charges, or, if it has none, at growing charges of both signs, up to one that is too great for it, and beyond 4 only as far as its ions' full charges lead. Unpaired electrons are tried where one of those states has a level for them. A listed state needn't be the defect's stable one anywhere in the gap, and at a high charge may include carriers that the host traps beside it. The supercell has 48 atoms, and its images lie 11.1 Å apart. There, at one mean-value k-point, away from Γ, VASP relaxed 67 defect structures with PBEsol, and then, with r²SCAN+rVV10, each defect's best at each charge that it held. A relaxation stops, often at its first step in the second functional, once it is predicted to gain under 4 meV more in the first or 8 meV in the second, and that gain is counted. One that runs out of steps may have up to 50 meV left. The size correction (after Kumagai and Oba) uses a static permittivity of 4.7.", "Aligned by the mean electrostatic potential, HSE06's valence-band top lies 1.13 eV below r²SCAN+rVV10's, and its conduction-band bottom 0.26 eV above r²SCAN+rVV10's, whose gap is 2.64 eV with the supercell's settings. HSE06 can make a gap this wide too narrow, and both limits too hopeful. In our tests the limits were up to 0.7 eV too hopeful in main-group oxides and nitrides, and the gaps fell shortest in salts, while those of titanates and a tantalate were about right. The chemical potentials are bounded by the crystal's competing phases, calculated in our DFT code with r²SCAN+rVV10 at 0 K. Any lower form of its own formula is ignored. These energies put the crystal 66 meV per atom above its competing phases of other formulas, so it is taken as level with them, which narrows the chemical potentials' range or fixes them. No growth is in equilibrium with so unstable a crystal. Its own atoms' chemical potentials are on average 0.07 eV higher than those that are used, and one element's may be many times that, which could shift a limit either way.", "p-type limit: −0.05 eV, counted from the valence-band top into the gap, and so inside the band. Only with the Fermi level there would interstitial Cu (+) cost nothing. In a gap this wide, the error in that edge leaves it open whether p-type doping is hindered. This is with chemical potentials, counted from the elements at 0 K, of −2.89 eV for Na, −2.76 eV for Li, 0.00 eV for Cu and −0.71 eV for Br, in equilibrium with elemental Cu, solid Cu₃Br₄ from OQMD, solid LiBr from the Materials Project and solid NaBr from the Materials Project.", "In that growth, with the Fermi level at the valence-band top, the formation energies, in the order in which the donors would pin it, are 0.05 eV for interstitial Cu (+), 0.11 eV for interstitial Li (+), 1.17 eV for Na on Br (2+), 0.63 eV for the Br vacancy (+), 0.66 eV for interstitial Na (+), 1.49 eV for Li on Br (2+), 1.52 eV for Cu on Br (2+), 1.20 eV for interstitial Br (+) and 2.86 eV for Cu on Br (+, spin 1/2). For a lower form of interstitial Br (+) there is only a rough estimate from PBEsol, by which it would pin the Fermi level later. Interstitial Cu (+) has 4 Br at 2.51 Å and 1 Cu at 2.61 Å.", "n-type limit: 2.64 eV, counted from the conduction-band bottom into the gap. With the Fermi level there, the Na vacancy (−) costs nothing. This is in the same growth. The limit depends on how stable solid Cu₃Br₄ really is, for which only a predicted structure was used.", "In that growth, with the Fermi level at the conduction-band bottom, the formation energies, in the order in which the acceptors would pin it, are −2.64 eV for the Na vacancy (−), −2.45 eV for the Li vacancy (−), −2.43 eV for the Cu vacancy (−), 1.82 eV for the Br vacancy (−), 4.27 eV for Cu on Br (2−) and 3.93 eV for Cu on Br (−, spin 1/2). Where a defect costs more at a greater charge, by these energies it never takes that charge with the Fermi level in the gap. For interstitial Br (−), Br on Na (2−), Br on Li (2−), Br on Li (4−), Br on Cu (2−), Br on Cu (4−), Na on Br (2−), Na on Br (4−), Li on Br (2−), Li on Br (4−) and Cu on Br (4−) there is only a rough estimate from PBEsol, by which each would pin the Fermi level later. Around the Na vacancy (−), its 4 nearest Br (at first 2.78 Å away) move about 0.15 Å inwards.", "Interstitial Cu (2+), Br on Na (2+), Br on Na (+), Br on Li (2+), Br on Li (+), Br on Cu (2+), Br on Cu (+), Na on Br (4+), Li on Br (4+), Li on Br (3+), Cu on Br (4+) and Cu on Br (3+) are left out, since each doesn't hold that charge here, and takes electrons from the valence band or from distant atoms. Br on Na (4−) is left out, since it doesn't hold that charge here, and gives electrons to the conduction band or to distant atoms. Whether a defect holds a charge was tested only in PBEsol or r²SCAN, so a state that is left out might be held with the Fermi level between r²SCAN's band edge and HSE06's. The p-type limit lies beyond r²SCAN's own band edge, so such a state could pin the Fermi level sooner. Cu on Na and Cu on Li weren't calculated, being neutral at the ions' usual charges. But such an added ion may take another charge, so a limit may be too hopeful.", "A self-trapped hole in the perfect crystal, which isn't counted here, costs nothing with the Fermi level 0.38 eV above the valence-band top, so by this method it pins the Fermi level there first.", "A separate study of Cu on Li found a state at a charge of +1 that isn't counted here. In the same growth it would put the p-type limit at 0.74 eV, so the one that is given may be too hopeful."]}, "run_times": {"this_property": ["Our DFT code, r²SCAN single point, 2 runs (8 atoms): 10 s (75 k-points) and 13 s (200 k-points) on 4 vCPUs (Intel Xeon).", "Our DFT code, r²SCAN single point with band energies, 3 runs (8 atoms): from 11 s (75 k-points, bands at 3 k-points) to 16 s (75 k-points, bands at 49 k-points) on 4 vCPUs (Intel Xeon), summing to 40 s.", "Our DFT code, HSE06 single point (8 atoms, 75 k-points): 33 s on 16 vCPUs (Intel Xeon).", "Our DFT code, r²SCAN DFPT Γ-point phonons, permittivity and Born charges with their ground state (8 atoms, 75 k-points, further k-points of its own for the field's response): 25 s on 16 vCPUs (Intel Xeon).", "pydefect, finite-size charge corrections, 82 runs: 2 to 3 s each on 4 vCPUs, summing to 2.8 min.", "Its runs, timed or not, include those on the perfect crystal, and any on an element, but not those behind its hull of competing phases."]}}